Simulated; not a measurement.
{"formula": "MgFeGaO4", "space_group": "Imma", "property": "relaxed structure and formation energy", "method": {"name": "r²SCAN+U (U = 2.5 eV on Fe)", "program": "dft", "known_error": "On oxides and halides with a U in our tests, it missed measured formation enthalpies by 0.03 eV per atom and volumes by 1% on average. Its competing phases and elements may have used any of our builds. Put on one zero, their energies agreed within 0.13 meV per atom in nine of ten, but about one magnetic run in fifty ended in another state."}, "notes": ["A learned potential took the relaxation's first steps, and DFT finished it. No distortion of lower symmetry was looked for, except any that an order of spins or orbitals brings, so the crystal may be unstable against one.", "The hull is built from a list of measured and predicted phases of these elements, in the same method. Most of those were relaxed by a learned potential and then loosely by DFT, which in a few left the potential's cell as it was.", "The energies of the metals with a U, and of O₂, F₂ and Cl₂, each have a shift that is fitted to measured formation enthalpies.", "A label such as O1 counts that element's sites, in the structure's order.", "The formation energy is relative to hcp Mg, Fe's fitted energy, α-Ga and O₂'s fitted energy.", "Our list of phases has no other structure of this formula, so none was compared.", "Its gap is called direct or indirect in the zone of the magnetic cell, which is twice as large as the crystal's primitive cell and folds its bands.", "In our tests on oxides, the gap in r²SCAN with a U missed measured ones by 0.5 eV on average, and was about as often too wide as too narrow.", "r²SCAN+U can choose the wrong magnetic order, or give one to a crystal that really has none."], "structure": {"cell": {"a": 5.948, "b": 5.929, "c": 8.426}, "sites": [["Mg", "4e", 0, 0.25, 0.6259], ["Fe", "4c", 0.25, 0.25, 0.25], ["Ga", "4a", 0, 0, 0], ["O", "8h", 0, 0.0182, 0.2367], ["O", "8i", 0.226, 0.25, 0.0084]], "relaxed_in": "r²SCAN+U (U = 2.5 eV on Fe)", "before_relaxation": {"source": "a calculated one, made by putting other elements into a structure from the Materials Project or the Crystallography Open Database and relaxing it with the learned potential PET-OMat", "space_group": "Imma", "cell": {"a": 6.009, "b": 6.01, "c": 8.516}, "sites": [["Mg", "4e", 0, 0.25, 0.6264], ["Fe", "4c", 0.25, 0.25, 0.25], ["Ga", "4a", 0, 0, 0], ["O", "8h", 0, 0.0193, 0.2375], ["O", "8i", 0.2271, 0.25, 0.009]]}}, "values": {"formation_energy_eV_per_atom": -2.257, "energy_above_hull_meV_per_atom": 38, "band_gap_eV": 2.13, "gap_is_direct": true, "least_direct_gap_eV": 2.13, "density_g_per_cm3": 4.78, "volume_Å3_per_atom": 10.61, "magnetic_order": "antiferromagnetic", "kind_of_order_is_decided_in_this_method": true, "net_moment_μB_per_formula_unit": 0.0, "dimensions_of_bonding": 3, "is_polar": false, "nearest_neighbours_Å": {"Mg–O": 1.97, "Ga–O": 2.0, "Fe–O": 2.03}, "neighbours": {"Mg": "4 O (2 at 1.97 and 2 at 1.98 Å) [MgO₄ tetrahedron]", "Fe": "6 O (4 at 2.03 and 2 at 2.04 Å) [FeO₆ octahedron, angles 84 to 96°]", "Ga": "6 O at 2.00 Å [GaO₆ octahedron, angles 84 to 96°]", "O1": "1 Mg at 1.97 Å, 1 Ga at 2.00 Å and 2 Fe at 2.03 Å", "O2": "1 Mg at 1.98 Å, 2 Ga at 2.00 Å and 1 Fe at 2.04 Å"}, "shortest_distances_of_other_pairs_Å": {"Ga–Ga": 2.96, "Fe–Ga": 2.97, "Fe–Fe": 2.97, "Mg–Fe": 3.48, "Mg–Ga": 3.48, "Mg–Mg": 3.64}, "lowest_mixture_of_other_formulas": [{"formula": "MgFe2O4", "space_group": "P4_122", "share_of_atoms": 0.5, "formation_energy_eV_per_atom": -2.111, "structure_is_from": "the Materials Project"}, {"formula": "MgGa2O4", "space_group": "P4_122", "share_of_atoms": 0.5, "formation_energy_eV_per_atom": -2.477, "structure_is_from": "OQMD"}], "energy_above_that_mixture_meV_per_atom": 38}, "notes_on_the_results": {"notes": ["Through its 4 O, Mg shares corners with 6 Fe and 6 Ga. Through its 6 O, Fe shares edges with 2 Fe and 4 Ga, and corners with 6 Mg. Through its 6 O, Ga shares edges with 4 Fe and 2 Ga, and corners with 6 Mg.", "Occupations of the d shells' natural orbitals, out of 1 for each spin, with U = 2.5 eV on Fe: Fe, majority 1.00 × 3, 0.99 × 2 and minority 0.28, 0.27, 0.08, 0.07, 0.06."]}, "run_times": {"relaxation_and_ground_state": ["The learned potential PET-OMat, first guess at the structure, which DFT may not use (14 atoms): 8 s on 4 vCPUs (Intel Xeon).", "r²SCAN+U single point, 8 runs: from 6 s (14 atoms, 4×4×4 k-mesh, light settings) to 18 s (28 atoms, 36 k-points, spin-polarised, light settings) on 4 vCPUs (AMD EPYC), summing to 91 s.", "r²SCAN+U single point, 7 runs (spin-polarised): from 8 s (28 atoms, 32 k-points, light settings) to 15 s (28 atoms, 150 k-points) on 16 vCPUs (AMD EPYC), summing to 77 s.", "r²SCAN+U relaxation, 2 runs (14 atoms, spin-polarised): 10 s (72 k-points, 5 steps) and 11 s (4×4×4 k-mesh, 6 steps) on 16 vCPUs (AMD EPYC).", "r²SCAN+U search for the lowest filling of the orbitals (14 atoms, 16 k-points, spin-polarised, light settings): 2.4 min on 4 vCPUs (AMD EPYC).", "r²SCAN+U single point with band energies, 2 runs (28 atoms, 150 k-points, spin-polarised): 15 s (bands at 8 k-points) and 28 s (bands at 73 k-points) on 16 vCPUs (AMD EPYC).", "Together these used 54 vCPU-minutes."]}}